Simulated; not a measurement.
{"formula": "K3In3SnBr8", "space_group": "R-3m", "property": "band gap", "method": {"name": "HSE06, without phonons or spin–orbit coupling, but for the values that name the coupling", "program": "dft", "known_error": "In our tests on 31 oxides and halides of Zn, Cd, Ga, In, Ge, Sn or Sb, HSE06's gap was nearly always narrower than the measured one, by 0.55 eV on average."}, "notes": ["The change that spin–orbit coupling makes to the gap is from HSE06 made self-consistent with it.", "Coordinates of k are in the reciprocal axes of the conventional cell."], "values": {"band_gap_eV": 3.27, "gap_type": "indirect", "valence_top_at": "zone-boundary point k = (0.5, 0, 0.5)", "conduction_bottom_at": "zone-boundary point k = (0, 0, 1.5)", "least_direct_gap_eV": 3.37, "least_direct_gap_at": "zone-boundary point k = (0, 0, 1.5)", "band_gap_with_spin_orbit_eV": 3.23, "least_direct_gap_with_spin_orbit_eV": 3.32}, "structure": {"cell": {"a": 9.2, "c": 22.898}, "sites": [["K", "9d", 0.5, 0, 0.5], ["In", "9e", 0.5, 0, 0], ["Sn", "3a", 0, 0, 0], ["Br", "6c", 0, 0, 0.2479], ["Br", "18h", 0.1519, 0.8481, 0.0777]], "relaxed_in": "r²SCAN+rVV10", "starting_structure": "a calculated one from the Alexandria database"}, "ground_state": {"method": "r²SCAN+rVV10", "program": "dft", "energy_above_hull_meV_per_atom": 80, "band_gap_eV": 2.77, "band_gap_with_spin_orbit_eV": 2.73, "magnetic_order": "none"}, "run_times": {"this_property": ["HSE06 single point with band energies (15 atoms, 16 k-points, bands at 2 k-points): 44 s on 16 vCPUs (Intel Xeon).", "HSE06 single point (15 atoms, 2×2×2 k-mesh): 9 s on 16 vCPUs (Intel Xeon).", "HSE06+SOC single point (15 atoms, 2×2×2 k-mesh): 36 s on 16 vCPUs (Intel Xeon).", "Together these used 24 vCPU-minutes."]}}